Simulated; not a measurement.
{"formula": "BaS", "space_group": "P6_3/mmc", "property": "Bader charges", "method": {"name": "r²SCAN+rVV10, with Bader's analysis of the density", "program": "our DFT code", "known_error": "In our tests on over 100 crystals, our DFT code's and VASP's mean charges of an element differed by 0.01 e in the median, and by about 0.3 e at most, in perchlorates, where our DFT code's match a calculation with all the electrons."}, "notes": ["A Bader charge is not an oxidation state: in a salt it's usually smaller, and in an alloy it also counts how the atoms share the space.", "Our own script averages the atoms' charges, and gives any maximum of the density on a bond between two like atoms of a non-metal or metalloid to those atoms.", "The remaining notes are on the crystal's structure and ground state.", "The gap in r²SCAN+rVV10 is typically 20 to 30% too narrow, by our tests."], "structure": {"cell": {"a": 4.376, "c": 7.742}, "sites": [["Ba", "2c", "1/3", "2/3", 0.25], ["S", "2a", 0, 0, 0]], "relaxed_in": "r²SCAN+rVV10", "starting_structure": "a calculated one from the Open Quantum Materials Database"}, "values": {"mean_charges_e": {"Ba": 1.45, "S": -1.45}, "mean_basin_volumes_Å3": {"Ba": 28.4, "S": 35.8}}, "ground_state": {"method": "r²SCAN+rVV10", "program": "our DFT code", "energy_above_hull_meV_per_atom": 64, "magnetic_order": "none"}, "notes_on_the_results": {"notes": ["The remaining notes are on the crystal's structure and ground state.", "The crystal lies 64 meV per atom above another structure of this formula, a measured one (COD 9008600) in space group Fm-3m."]}, "run_times": {"this_property": ["Our DFT code, r²SCAN+rVV10 single point with Bader charges (4 atoms, 405 k-points): 13 s on 4 vCPUs (Intel Xeon)."]}}